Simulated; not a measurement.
{"formula": "LaZnGa", "space_group": "P6_3/mmc", "property": "shifts of the vibrations at Γ with pressure", "method": {"name": "harmonic modes at Γ, from force constants by perturbation theory in r²SCAN, in cells with 2% less and more volume, with the shape and atoms relaxed", "program": "The DFT code, with our own scripts for the modes and their slopes", "known_error": "In our only test on a metal, Sb, the slope was nearly twice the measured one, while in 14 insulators without moments, half of 62 measured slopes, all under 10 cm⁻¹ per GPa, were met within 0.4."}, "notes": ["A Grüneisen parameter is −d ln ν/d ln V, and a slope is that times the frequency over the bulk modulus, both at zero pressure and 0 K.", "A line whose frequency is imaginary or zero is given no shift.", "In our tests, two codes' Grüneisen parameters differed by up to 0.15 for lines above 170 cm⁻¹, and mostly by up to 0.4 for those from 90 to 150, and none under 90 was compared. For a line near 90 cm⁻¹ that pressure softens fast, they were −5.9 and −4.4.", "A negative frequency is an imaginary one.", "The k-points can move a metal's low modes far: in our tests a denser mesh raised one by half in one metal, and made a large imaginary one real in another.", "The remaining notes are on the crystal's structure and ground state.", "A real form can lie above another if it is made at high pressure or temperature. DFT can also misrank two forms, as r²SCAN puts rutile above anatase, and hcp Co above bcc."], "caution": "Some of these results are doubtful; see the notes after them.", "structure": {"cell": {"a": 4.493, "c": 8.049}, "sites": [["La", "2a", 0, 0, 0], ["Zn", "2c", "1/3", "2/3", 0.25], ["Ga", "2d", "1/3", "2/3", 0.75]], "relaxed_in": "r²SCAN", "starting_structure": "a calculated one from the Materials Project"}, "values": {"highest_mode_slope_cm-1_per_GPa": null, "highest_mode_gruneisen_parameter": null, "least_gruneisen_parameter_of_modes_from_50_cm-1": null, "modes": [{"frequency_cm-1": -112, "symmetry": "A2u", "allowed_in": "infrared", "gruneisen_parameter": null, "slope_cm-1_per_GPa": null, "kinetic_energy_and_motion": "Ga 57%, Zn 42%"}, {"frequency_cm-1": 74, "symmetry": "B1g", "allowed_in": "neither Raman nor infrared", "gruneisen_parameter": null, "slope_cm-1_per_GPa": null, "kinetic_energy_and_motion": "Zn 78%, Ga 22%"}, {"frequency_cm-1": 84, "symmetry": "E2u", "allowed_in": "neither Raman nor infrared", "gruneisen_parameter": null, "slope_cm-1_per_GPa": null, "kinetic_energy_and_motion": "La 100%"}, {"frequency_cm-1": 92, "symmetry": "E2g", "allowed_in": "Raman", "gruneisen_parameter": null, "slope_cm-1_per_GPa": null, "kinetic_energy_and_motion": "Zn 53%, Ga 47%"}, {"frequency_cm-1": 99, "symmetry": "A2u", "allowed_in": "infrared", "gruneisen_parameter": null, "slope_cm-1_per_GPa": null, "kinetic_energy_and_motion": "La 49%, Zn 34%, Ga 18%"}, {"frequency_cm-1": 108, "symmetry": "B1g", "allowed_in": "neither Raman nor infrared", "gruneisen_parameter": null, "slope_cm-1_per_GPa": null, "kinetic_energy_and_motion": "Ga 78%, Zn 22%"}, {"frequency_cm-1": 125, "symmetry": "E1u", "allowed_in": "infrared", "gruneisen_parameter": null, "slope_cm-1_per_GPa": null, "kinetic_energy_and_motion": "La 49%, Zn 27%, Ga 24%"}, {"frequency_cm-1": 130, "symmetry": "B2u", "allowed_in": "neither Raman nor infrared", "gruneisen_parameter": null, "slope_cm-1_per_GPa": null, "kinetic_energy_and_motion": "La 100%"}, {"frequency_cm-1": 186, "symmetry": "E1u", "allowed_in": "infrared", "gruneisen_parameter": null, "slope_cm-1_per_GPa": null, "kinetic_energy_and_motion": "Ga 51%, Zn 49%"}, {"frequency_cm-1": 193, "symmetry": "E2g", "allowed_in": "Raman", "gruneisen_parameter": null, "slope_cm-1_per_GPa": null, "kinetic_energy_and_motion": "Ga 53%, Zn 47%"}], "bulk_modulus_GPa": 63, "percent_change_of_axes_for_1_percent_of_volume": {"a": 0.2, "c": 0.6}}, "ground_state": {"method": "r²SCAN", "program": "dft", "energy_above_hull_meV_per_atom": 24, "magnetic_order": "none"}, "notes_on_the_results": {"notes": ["If it's really a metal, free electrons largely hide the infrared lines.", "An imaginary frequency means that in r²SCAN the crystal would distort along that vibration. Moving the atoms along the vibration at 112i cm⁻¹ would lower the space group to P6_3mc.", "No shift counts as a value, since the structure is unstable as calculated.", "Its harmonic spectrum, by frozen waves, has a mode of 109i cm⁻¹ at Γ, so the crystal may distort at 0 K, and all of this is for the undistorted structure.", "The remaining notes are on the crystal's structure and ground state.", "The crystal lies 24 meV per atom above another structure of this formula, one built by analogy with a form of ErZnGa, in space group P6_3mc."]}, "run_times": {"this_property": ["r²SCAN relaxation in a fixed cell, 5 runs (6 atoms, 726 k-points, 1 step): 5 to 8 s each on 16 vCPUs, summing to 31 s.", "r²SCAN DFPT Γ-point phonons with their ground state, 3 runs (6 atoms, 726 k-points): 2.2 to 2.6 min each on 16 vCPUs (AMD EPYC), summing to 7.1 min.", "Together these used 2.0 vCPU-hours."]}}